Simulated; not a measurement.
{"formula": "Cs2LiZrBr6", "space_group": "R-3m", "property": "relaxed structure and formation energy", "method": {"name": "r²SCAN+rVV10", "program": "dft"}, "notes": ["A learned potential took the relaxation's first steps, and DFT finished it. No distortion of lower symmetry was looked for, except any that an order of spins or orbitals brings, so the crystal may be unstable against one.", "The hull is built from a list of measured and predicted phases of these elements, in the same method. Most of those were relaxed by a learned potential and then loosely by DFT, which in a few left the potential's cell as it was.", "In our tests the cohesive energies of 22 transition metals missed by 0.4 eV per atom on average, and a compound carries its elements' errors in proportion.", "A label such as Cs1 counts that element's sites, in the structure's order.", "Our list of phases has no other structure of this formula, so none was compared.", "Its gap is called direct or indirect in the zone of the magnetic cell, which is twice as large as the crystal's primitive cell and folds its bands.", "Without a U, the gap in r²SCAN+rVV10 of a compound with moments on an open d shell can be several times too narrow.", "r²SCAN+rVV10 can choose the wrong magnetic order, or give one to a crystal that really has none."], "structure": {"cell": {"a": 7.668, "c": 37.643}, "sites": [["Cs", "6c", 0, 0, 0.1248], ["Cs", "6c", 0, 0, 0.2915], ["Li", "6c", 0, 0, 0.4155], ["Zr", "3a", 0, 0, 0], ["Zr", "3b", 0, 0, 0.5], ["Br", "18h", 0.1659, 0.8341, 0.4587], ["Br", "18h", 0.1661, 0.8339, 0.0412]], "relaxed_in": "r²SCAN+rVV10", "before_relaxation": {"source": "a calculated one from the Alexandria database", "space_group": "R-3m", "cell": {"a": 7.868, "c": 38.735}, "sites": [["Cs", "6c", 0, 0, 0.1246], ["Cs", "6c", 0, 0, 0.2927], ["Li", "6c", 0, 0, 0.4159], ["Zr", "3a", 0, 0, 0], ["Zr", "3b", 0, 0, 0.5], ["Br", "18h", 0.1611, 0.8389, 0.4586], ["Br", "18h", 0.1636, 0.8364, 0.0405]]}}, "values": {"formation_energy_eV_per_atom": -1.834, "energy_above_hull_meV_per_atom": 22, "cohesive_energy_eV_per_atom": 3.64, "band_gap_eV": 0.53, "gap_is_direct": false, "least_direct_gap_eV": 0.59, "density_g_per_cm3": 4.38, "volume_Å3_per_atom": 31.95, "magnetic_order": "antiferromagnetic", "kind_of_order_is_decided_in_this_method": true, "net_moment_μB_per_formula_unit": 0.0, "dimensions_of_bonding": 3, "is_polar": false, "nearest_neighbours_Å": {"Zr–Br": 2.7, "Li–Br": 2.71, "Cs–Br": 3.83}, "neighbours": {"Cs1 and Cs2": "12 Br at 3.83 to 3.85 Å", "Li": "6 Br (3 at 2.71 and 3 at 2.74 Å) [LiBr₆ octahedron]", "Zr1 and Zr2": "6 Br at 2.70 Å [ZrBr₆ octahedron]", "Br1 and Br2": "1 Zr at 2.70 Å, 1 Li at 2.71 to 2.74 Å and 4 Cs at 3.83 to 3.85 Å"}, "shortest_distances_of_other_pairs_Å": {"Li–Zr": 3.18}, "lowest_mixture_of_other_formulas": [{"formula": "Cs2ZrBr6", "space_group": "Fm-3m", "share_of_atoms": 0.6, "formation_energy_eV_per_atom": -1.925, "structure_is_by_analogy": true}, {"formula": "Cs3Li2Br5", "space_group": "Imm2", "share_of_atoms": 0.222, "formation_energy_eV_per_atom": -1.931, "structure_is_from": "the Materials Project"}, {"formula": "LiBr", "space_group": "Fm-3m", "share_of_atoms": 0.111, "formation_energy_eV_per_atom": -1.736, "structure_is_from": "the Materials Project"}, {"formula": "ZrBr", "space_group": "R-3m", "share_of_atoms": 0.067, "formation_energy_eV_per_atom": -1.182, "structure_is_from": "the Materials Project"}], "energy_above_that_mixture_meV_per_atom": 22}, "notes_on_the_results": {"notes": ["Through its 6 Br, Li shares a face with 1 Zr, and corners with 3 Zr. Through its 6 Br, Zr1 shares corners with 6 Li. Through its 6 Br, Zr2 shares faces with 2 Li. That count leaves out Cs.", "The formation energy is relative to bcc Cs, bcc Li, ω-Zr (lower in r²SCAN+rVV10 than its usual form) and solid Br₂.", "In its magnetic order, a distortion strains the crystal by up to 0.4% and shifts atoms by up to 0.04 Å, which is averaged out in the structure that is given. Before that averaging, Zr1 has 6 Br (4 at 2.69 and 2 at 2.71 Å)."], "on_the_method": {"known_error": "On compounds with a large volume per atom in our tests, it missed measured formation enthalpies by 0.06 eV per atom and volumes by 1.7% on average. Its competing phases and elements may have used any of our builds. Put on one zero, their energies agreed within 0.13 meV per atom in nine of ten, but about one magnetic run in fifty ended in another state."}}, "run_times": {"relaxation_and_ground_state": ["The learned potential PET-MAD, first guess at the structure, which DFT may not use (20 atoms): 16 s on 4 vCPUs (AMD EPYC).", "r²SCAN+rVV10 single point, 11 runs (spin-polarised): from 11 s (20 atoms, 32 k-points, light settings) to 2.6 min (40 atoms, 64 k-points) on 16 vCPUs (Intel Xeon), summing to 11 min.", "r²SCAN+rVV10 single point (20 atoms, 32 k-points, light settings): 16 s on 4 vCPUs (Intel Xeon).", "r²SCAN+rVV10 relaxation, 3 runs (spin-polarised): from 31 s (20 atoms, 64 k-points, 5 steps) to 3.1 min (40 atoms, 16 k-points, 13 steps) on 16 vCPUs (Intel Xeon), summing to 5.5 min.", "r²SCAN+rVV10 single point with band energies, 2 runs (40 atoms, 64 k-points, spin-polarised): 1.9 min (bands at 18 k-points) and 3.8 min (bands at 55 k-points) on 16 vCPUs (Intel Xeon).", "Together these used 6.0 vCPU-hours."]}}